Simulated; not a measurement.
{"formula": "Mg3ZnO4", "space_group": "Cm", "property": "self-trapping of a carrier as a small polaron", "of": {"carrier": "electron"}, "method": {"name": "r²SCAN supercell at one k-point, searched from several distortions in PBEsol, with the carrier's self-interaction avoided by taking its energy from an orbital of the distorted, neutral cell and its forces from a run with a twentieth of it", "program": "VASP 6.6.1, with our DFT code for the permittivities", "known_error": "In 34 cases in oxides and halides, of which only three were free holes, it agreed with measurement on whether a carrier traps itself."}, "notes": ["A starting distortion around a single atom was calculated for Zn and Mg, and for no other element.", "Only a few of the crystal's bonds and sites were distorted, so a trap elsewhere isn't ruled out.", "The remaining notes are on the crystal's structure and ground state.", "The gap in r²SCAN is typically 20 to 30% too narrow, by our tests."], "caution": "The crystal's structure or ground state is in some doubt; see the notes after the results.", "structure": {"cell": {"a": 11.656, "b": 3.274, "c": 5.655, "beta": 119}, "sites": [["Mg", "2a", 0, 0, 0], ["Mg", "2a", 0.2488, 0, 0.915], ["Mg", "2a", 0.498, 0, 0.5028], ["Zn", "2a", 0.7461, 0, 0.4172], ["O", "2a", 0.0554, 0, 0.723], ["O", "2a", 0.3032, 0, 0.3046], ["O", "2a", 0.5503, 0, 0.2197], ["O", "2a", 0.8053, 0, 0.8086]], "relaxed_in": "r²SCAN", "starting_structure": "an ordered model of a disordered alloy, made by putting other elements into a structure from the Materials Project or the Crystallography Open Database and relaxing it with the learned potential PET-OMat"}, "values": {"trapping_energy_eV": 0.0}, "ground_state": {"method": "r²SCAN", "program": "our DFT code", "energy_above_hull_meV_per_atom": 82, "magnetic_order": "none"}, "notes_on_the_results": {"notes": ["The supercell has 72 atoms, and its images lie 9.8 Å apart. In that cell, at one mean-value k-point, away from Γ, VASP relaxed five starting distortions with PBEsol, in which none bound the electron, and then the likeliest of them with r²SCAN. In r²SCAN, at that k-point, the undistorted cell's lowest empty orbital is 58% on O, 25% on Zn and 17% on Mg, counting only what lies within spheres about the atoms, which would miss much of it if it is s-like.", "No self-trapped electron was found. From the likeliest starting structure it spread too far to count as localised in both functionals, even when the forces that it exerts on the atoms were artificially increased. So the trapping energy is given as 0. A large polaron, wider than the cell, isn't ruled out.", "The remaining notes are on the crystal's structure and ground state.", "Another structure of this formula, one from the Materials Project in space group Pm-3m, lies 60 meV per atom below the crystal."]}, "run_times": {"this_property": ["Our DFT code, r²SCAN single point (8 atoms, 96 k-points): 5 s on 4 vCPUs (AMD EPYC).", "Our DFT code, r²SCAN DFPT Γ-point phonons, permittivity and Born charges with their ground state (8 atoms, 96 k-points, further k-points of its own for the field's response): 18 s on 16 vCPUs (Intel Xeon).", "pydefect, finite-size charge corrections: 2 s on 4 vCPUs (Intel Xeon)."]}}